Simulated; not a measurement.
{"formula": "Ba(SH)2", "space_group": "P-3m1", "property": "band gap", "method": {"name": "HSE06, without phonons or spin–orbit coupling, but for the values that name the coupling", "program": "dft", "known_error": "In our tests on crystals other than halides to which it gave 4 to 6 eV, HSE06 missed 14 measured band gaps by 0.4 eV on average, nearly always too narrow, and 28 edges of absorption by as much, either way."}, "values": {"band_gap_eV": 4.23, "gap_type": "indirect", "valence_top_at": "K", "conduction_bottom_at": "M", "least_direct_gap_eV": 4.66, "least_direct_gap_at": "Γ", "band_gap_with_spin_orbit_eV": 4.22}, "structure": {"cell": {"a": 4.946, "c": 5.799}, "sites": [["Ba", "1a", 0, 0, 0], ["H", "2d", "1/3", "2/3", 0.4728], ["S", "2d", "1/3", "2/3", 0.2412]], "relaxed_in": "r²SCAN+rVV10", "starting_structure": "a calculated one, made by putting other elements into a structure from the Materials Project or the Crystallography Open Database and relaxing it with the learned potential PET-OMat"}, "ground_state": {"method": "r²SCAN+rVV10", "program": "dft", "energy_above_hull_meV_per_atom": 71, "band_gap_eV": 3.44, "magnetic_order": "none"}, "notes_on_the_results": {"notes": ["The gap with spin–orbit coupling is HSE06's, less the 0.01 eV that the coupling takes from the gap in r²SCAN on this structure.", "The remaining notes are on the crystal's structure and ground state.", "The crystal lies 71 meV per atom above another structure of this formula, one from our own calculations in space group P2_1/c."]}, "run_times": {"this_property": ["HSE06 single point with band energies (5 atoms, 4×4×4 k-mesh, bands at 2 k-points): 7 s on 16 vCPUs (AMD EPYC 7R13).", "r²SCAN single point, 2 runs (5 atoms): 4 s (100 k-points) and 7 s (448 k-points) on 4 vCPUs.", "r²SCAN single point with band energies, 3 runs (5 atoms, 100 k-points): from 6 s (bands at 84 k-points) to 8 s (bands at 21 k-points) on 4 vCPUs, summing to 20 s.", "r²SCAN+SOC single point with band energies (5 atoms, 100 k-points, with a search for the band edges over many further k-points): 5 s on 16 vCPUs (AMD EPYC).", "Together these used 5.3 vCPU-minutes.", "Of these, the runs added for a study of the band edges with spin–orbit coupling (methods run: r²SCAN, r²SCAN+SOC) used 3.4 vCPU-minutes.", "A calculation may also rest on runs that weren't added for it."]}}